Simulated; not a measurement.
{"formula": "CoMnAsO6", "space_group": "C2/c", "property": "effective masses", "method": {"name": "r²SCAN+U without spin–orbit coupling or phonons, as the bare bands' conductivity masses, averaged over each edge's carriers at 300 K", "program": "The DFT code and BoltzTraP2 26.3.1"}, "notes": ["A carrier's mass is the harmonic mean over directions.", "The distance to the next band is the least at one k-point, among the states within 0.1 eV of the edge.", "The moments are held in their order, which a real crystal may have lost at 300 K. Another order, even of nearly the same energy, can halve or double a heavy mass.", "Values are capped at 50 mₑ. A heavier mass is only rough, and the interpolation's noise can make it far too light.", "These masses can depend strongly on the U, and with the same U two codes differed by a quarter in one of our tests. Real carriers in such a crystal may hop as small polarons, which are left out.", "The remaining notes are on the crystal's structure and ground state.", "The crystal's structure is within 0.1 Å of space group P-31c.", "In our tests on oxides, the gap in r²SCAN with a U missed measured ones by 0.5 eV on average, and was about as often too wide as too narrow.", "r²SCAN+U can choose the wrong magnetic order, or give one to a crystal that really has none.", "With a U, an order of the d orbitals can distort a crystal far more than it really does."], "caution": "Some of these results are doubtful; see the notes after them.", "structure": {"cell": {"a": 4.759, "b": 8.341, "c": 8.634, "beta": 90.55}, "sites": [["Co", "4a", 0, 0, 0], ["Mn", "4e", 0, 0.3359, 0.25], ["As", "4e", 0, 0.6687, 0.25], ["O", "8f", 0.1525, 0.494, 0.8672], ["O", "8f", 0.171, 0.1767, 0.8669], ["O", "8f", 0.1829, 0.1746, 0.3659]], "relaxed_in": "r²SCAN+U (U = 2.3 eV on Co and 1.7 eV on Mn)", "starting_structure": "a calculated one from the Alexandria database"}, "values": {"electron_mass_mₑ": 6.5, "electron_masses_by_direction_mₑ": {"at 13° from c": 2.6, "at 13° from the normal to the bc plane": 16, "along b": "over 50"}, "electron_density_of_states_mass_mₑ": 11, "effective_density_of_conduction_states_at_300_K_per_cm3": 8.7e+20, "distance_to_the_next_conduction_band_of_its_spin_eV": 0.05, "hole_mass_mₑ": 4.9, "hole_masses_by_direction_mₑ": {"at 7° from the normal to the ab plane": 2.7, "along b": 8.0, "at 7° from a": 8.3}, "hole_density_of_states_mass_mₑ": 4.9, "effective_density_of_valence_states_at_300_K_per_cm3": 2.7e+20, "distance_to_the_next_valence_band_of_its_spin_eV": 0.03}, "ground_state": {"method": "r²SCAN+U", "program": "dft", "energy_above_hull_meV_per_atom": 52, "magnetic_order": "antiferromagnetic", "kind_of_order_is_decided_in_this_method": false}, "notes_on_the_results": {"notes": ["Electrons: 2.56 mₑ at 13° from c, 16.2 at 13° from the normal to the bc plane and 96 along b, with a harmonic mean of 6.48. Their density-of-states mass, with all bands and valleys, is 10.6 mₑ. At the edge's own wavevector, the next band of its spin lies 0.22 eV higher. Among the states within 0.1 eV of the edge, that vertical distance falls to about 0.05 eV.", "HSE06 puts a band edge in another valley, so the masses may differ from these.", "The gap of these bands, 0.82 eV, is well under HSE06's, 2.16, but HSE06 can overstate the gaps of such compounds, so either may be the nearer.", "The magnetic cell is twice as large as the crystal's primitive cell. That folds the bands, so the next band can be the same one, brought from another wavevector.", "The remaining notes are on the crystal's structure and ground state.", "The crystal's relaxation began in space group P-31c with 18 atoms in the primitive cell, and didn't keep that symmetry."], "on_the_method": {"known_error": "We have no test on magnets or on bands as narrow as its electrons' and holes', whose masses depend strongly on the functional and the U, and whose real carriers often hop as small polarons."}}, "run_times": {"this_property": ["r²SCAN+U single point with band energies, 5 runs (36 atoms, 128 k-points, spin-polarised): from 45 s (bands at 53 k-points) to 2.6 min (bands at 320 k-points) on 16 vCPUs (AMD EPYC), summing to 10 min.", "BoltzTraP2, band interpolation and Boltzmann transport (36 atoms, 18 bands, 564 irreducible k-points): 7 s on 4 vCPUs (AMD EPYC).", "Together these used 2.8 vCPU-hours."]}}